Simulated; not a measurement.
{"property": "capture of carriers at a defect's level", "host": "wurtzite GaN", "formula": "GaN", "space_group": "P6_3mc", "defect": "Mn on a site of Ga next to a vacancy of Ga", "symbol": "Mn_Ga–v_Ga", "level": "(-1/-2)", "series": ["Capture at the levels of Mn_Ga–v_Ga in wurtzite GaN", "Capture at the (-1/-2) level of Mn_Ga in wurtzite GaN, alone and with a neighbouring defect", "Capture at the (-1/-2) level of v_Ga in wurtzite GaN, alone and with a neighbouring defect"], "method": "Every value is calculated by DFT, and not measured, in our plane-wave PAW DFT code. Each is under its method's name: the screened hybrid HSE06; DD-r²SCAN, which is r²SCAN with a share of 1/ε∞ = 0.184 of unscreened exact exchange; the middle-range hybrid HISS; or plain r²SCAN, whose gap is too narrow. The cell has 156 sites, on r²SCAN's lattice, with one mean-value k-point and smooth cutoffs centred on 480 eV (HSE06 and HISS) and 510 eV (DD-r²SCAN and r²SCAN). Each charge's start came from a search of many sites, shapes and spins in r²SCAN and HSE06, on an earlier build. HSE06 relaxed those starts. To find two states that a downhill path joins, one charge's structure is then given the other charge and relaxed. Each method relaxed both states at those spins, and followed each along the line through the minima, with closed shells kept unpolarised. Lower electronic states were searched for at both minima's structures, and not at the other points. The points take a looser SCF tolerance than the default, which moved a test's energy by under 0.2 meV. Where the carrier leaves its orbital on the defect, the difference of the two curves is extended as a straight line. Levels have Kumagai and Oba's correction (Phys. Rev. B 89, 195205), and count from that method's own band edges. The ions beyond the cell are added, as a second vibration that a point charge displaces, to the relaxation energies, Huang–Rhys factors, light, barriers and cross-sections. Cross-sections follow Alkauskas, Yan and Van de Walle (Phys. Rev. B 90, 075202), on each method's anharmonic curves. All take HSE06's electron–phonon coupling with the bands within 26 meV of the edge, uncorrected for the cell's charge, and a point charge's Sommerfeld factor at HSE06's harmonic mean mass. That analysis is by our own code. There is no spin–orbit coupling, dispersion term, vibrational entropy or narrowing of the gap by vibrations.", "lab_check": {"result": "This kind missed most of the marks that were set before it was compared with measurements. Only its levels passed. The figures are HSE06's, mostly for Si, Ge and GaN, and no gate oxide or silicon nitride was checked.", "levels": "Passed in HSE06 and DD-r²SCAN, and missed in the other two. 55 of 57 were found, and missed by 0.13 eV on average (10% of the gap), and by up to 0.67. DD-r²SCAN's missed by 0.13, HISS's by 0.18 and r²SCAN's by 0.28. Differences within a host missed by 0.14 eV, which is 90% of their mean size, though those over 0.2 eV had the right sign in 93% of pairs. The only three in oxides (Ga₂O₃ and ZnO) were all about 0.4 eV too shallow (34 to 71% of their depth). HSE06's gaps of GaN and AlN are 8% too narrow, and the other hybrids' 5 to 16% too wide. Oxides' gaps may be further off.", "relaxation_energies": "Missed. 20 were too large by 0.17 eV on average (53% of the measured mean), as an offset and not a factor, and the other hybrids' were larger still. In GaN about 0.07 eV of that comes from how the measured ones are defined. Changes within a host were good to 28%, and those over 0.1 eV had the right sign in 96% of pairs. Ten phonon energies were 37% too low, largely as they leave out the ions beyond the cell.", "light": "Missed. All 16 energies were too low, by 0.45 eV on average (17%; DD-r²SCAN's missed by 12% and HISS's by 11%) and by up to 1.3 in ZnO, though changes over 0.2 eV within a host all had the right sign. Ten widths in GaN were within 11% on average, but their order was unreliable.", "cross_sections": "Missed badly. 30 of 44 got a value. The 16 that release under three times their relaxation energy were off by a median factor of 10, and by up to 10⁵. The other 14 were off by a median factor of about 6,000, and by up to 10¹⁰ or more, nearly all too low, as were all 7 at attractive centres.", "barriers": "Missed. The cross-sections' own had a value for only 11, which missed by 0.02 eV on average, or as much as their size. Of the 16 classical barriers on the curves, 8 were under 0.1 eV, and the rest were 0.12 to 2.3 eV. So a high barrier or a small cross-section here doesn't show that the real capture is slow."}, "known_error": "A random sample, of 69 levels of 25 defects, was repeated in HSE06 in a cell about twice as large, at one k-point. In gaps over 2 eV the levels moved by 0.3% of the gap on average, the relaxation energies by 1.5% of their mean and the barriers by 5% of theirs. In narrower gaps those were 1.3%, 7% and 27%, the last mostly in a few cases. Cross-sections typically moved under twofold, but at worst by over 10⁵ (in Ge). By the later, fuller set of those repeats, about one in nine distances between the minima, and one in seven Huang–Rhys factors, moved by 10% or more. Searching 26 crossings in all coordinates changed their barriers by about 20% of their mean, and lowered 5 by over 0.1 eV. In a small cell, VASP's HSE06 repeated 172 sums of the two relaxation energies to 0.3% of their mean in the wider gaps, and to 0.5% in the narrower. In one more it ended in another electronic state, and was 55% higher. A barrier that rests on an extended curve is rough. Searching 61 defects again, with three times the random moves, found a lower state at 7 of their 183 stable charges (4%).", "definitions": "Q is the mass-weighted distance along the straight line from the higher charge's minimum (x = 0) to the lower's (x = 1). A charge's relaxation energy is its energy at the other's structure above its own minimum. Its phonon energy is from the cell's curvature along Q about that minimum, and its Huang–Rhys factor counts the phonons in its relaxation. A barrier on the curves is the least classical energy at which the two states meet, with the carrier at its band's edge. Tunnelling or a crossing off the line can make a real activation energy far lower, and a repulsive centre's field adds to it. Marcus's is (released − λ)²/4λ, for the mean relaxation energy λ, where the two are within twofold. A capture is inverted if it releases more than the final charge's relaxation energy. Light's energies are vertical ones, between the level and that band's edge. They're given where they lie in the gap and both charges keep the carrier on the defect, and don't show that it glows. A width is at half height, for a Gaussian. It takes one vibration along the line for all those in the cell, and so is narrower than they would give wherever soft and stiff ones both take part. A cross-section is for direct capture by many phonons alone, into one final structure, and is the coefficient over √(3kT/m), with the density-of-states mass. It leaves out capture through excited or hydrogen-like states, other vibrations, Auger capture and light, so a real one can be far larger. The carrier is taken to be in its band, though many oxides trap holes by themselves. A host's atom between the sites, with an empty site beside it, has sometimes just swung aside by about 1 Å, with its bonds whole. A small v is a vacancy.", "notes_with_values_in_HSE06_unless_they_name_another_method": ["Some of these results are doubtful; see the notes after them."], "band_gap_eV": {"HSE06": 3.21, "DD-r²SCAN": 3.69, "HISS": 4.06, "r²SCAN": 2.36}, "level_above_valence_band_eV": {"HSE06": 1.82, "DD-r²SCAN": 2.12, "HISS": 2.26, "r²SCAN": 1.56}, "distance_between_the_minima_u½Å": {"HSE06": 1.69, "DD-r²SCAN": 1.7, "HISS": 1.75, "r²SCAN": 1.22}, "longest_move_of_an_atom_Å": {"HSE06": 0.1, "DD-r²SCAN": 0.11, "HISS": 0.11, "r²SCAN": 0.11}, "part_of_each_relaxation_energy_from_ions_beyond_the_cell_eV": 0.14, "states": [{"charge": -1, "net_spin_μB": 2, "structure_in_HSE06": "One Mn lies on a 4-fold site of Ga, with 4 N at 1.71 to 1.98 Å. A 4-fold site of Ga is empty, 3.14 Å from the Mn.", "relaxation_energy_eV": {"HSE06": 0.54, "DD-r²SCAN": 0.6, "HISS": 0.7, "r²SCAN": 0.42}, "phonon_energy_meV": {"HSE06": 36, "DD-r²SCAN": 37, "HISS": 39, "r²SCAN": 52}, "Huang_Rhys_factor": {"HSE06": 13.0, "DD-r²SCAN": 14.0, "HISS": 16.0, "r²SCAN": 6.8}}, {"charge": -2, "net_spin_μB": 3, "structure_in_HSE06": "One Mn lies on a 4-fold site of Ga, with 4 N at 1.71 to 1.99 Å. A 4-fold site of Ga is empty, 3.14 Å from the Mn.", "relaxation_energy_eV": {"HSE06": 0.65, "DD-r²SCAN": 0.66, "HISS": 0.74, "r²SCAN": 0.65}, "phonon_energy_meV": {"HSE06": 39, "DD-r²SCAN": 40, "HISS": 41, "r²SCAN": 52}, "Huang_Rhys_factor": {"HSE06": 14.0, "DD-r²SCAN": 15.0, "HISS": 16.0, "r²SCAN": 11.0}}], "electron_capture": {"reaction": "Mn_Ga–v_Ga(-1) + e⁻ → Mn_Ga–v_Ga(-2)", "centre": "repulsive", "energy_released_eV": {"HSE06": 1.39, "DD-r²SCAN": 1.57, "HISS": 1.8, "r²SCAN": 0.8}, "barrier_rests_on_an_extended_curve_in": "HSE06, DD-r²SCAN and HISS", "barrier_on_the_curves_eV": {"r²SCAN": 0.01}, "Marcus's_barrier_eV": {"HSE06": 0.27, "DD-r²SCAN": 0.35, "HISS": 0.4, "r²SCAN": 0.03}, "emitted_light_eV": {"HSE06": 0.75, "DD-r²SCAN": 0.91, "HISS": 1.06, "r²SCAN": 0.15}, "its_width_at_0_K_eV": {"HSE06": 0.42, "DD-r²SCAN": 0.42, "HISS": 0.45}, "absorbed_light_that_frees_the_carrier_eV": {"HSE06": 1.93, "DD-r²SCAN": 2.17, "HISS": 2.5, "r²SCAN": 1.22}, "doubts_on_the_cross_section": "The coupling along the line is very weak, as it is where symmetry forbids it, so other vibrations, or a band just past the edge, may carry the capture.", "direct_multiphonon_cross_section_at_300_K_cm²": {"HSE06": 1.6e-21, "DD-r²SCAN": 2.2e-22, "HISS": 6.5e-23}, "its_range_among_the_hybrids_in_decades": 1.4, "in_HSE06": {"coupling_eV_per_u½Å": 0.0033, "coupling_taken_at": "Mn_Ga–v_Ga(-1)", "Sommerfeld_factor_at_300_K": 0.034, "coefficient_at_300_K_cm³_per_s": 4.2e-14, "cross_section_cm²": {"150 K": 1.9e-22, "450 K": 6.8e-21}, "its_activation_energy_near_300_K_eV": 0.09}}, "hole_capture": {"reaction": "Mn_Ga–v_Ga(-2) + h⁺ → Mn_Ga–v_Ga(-1)", "centre": "attractive", "energy_released_eV": {"HSE06": 1.82, "DD-r²SCAN": 2.12, "HISS": 2.26, "r²SCAN": 1.56}, "barrier_rests_on_an_extended_curve_in": "HSE06, DD-r²SCAN and HISS", "barrier_on_the_curves_eV": {"r²SCAN": "not found, as the level stops moving"}, "Marcus's_barrier_eV": {"HSE06": 0.64, "DD-r²SCAN": 0.87, "HISS": 0.83, "r²SCAN": 0.5}, "emitted_light_eV": {"HSE06": 1.28, "DD-r²SCAN": 1.52, "HISS": 1.56, "r²SCAN": 1.15}, "its_width_at_0_K_eV": {"DD-r²SCAN": 0.38, "HISS": 0.43, "r²SCAN": 0.3}, "absorbed_light_that_frees_the_carrier_eV": {"HSE06": 2.47, "DD-r²SCAN": 2.78, "HISS": 3.0, "r²SCAN": 2.21}, "doubts_on_the_cross_section": "In HSE06 the capture releases over three times its relaxation energy, where one vibration gives far too little, and other routes usually take over. An attractive centre often captures much faster through its hydrogen-like states.", "direct_multiphonon_cross_section_at_300_K_cm²": {"HSE06": 1.7e-19, "DD-r²SCAN": 6.4e-22, "HISS": 5.1e-21}, "its_range_among_the_hybrids_in_decades": 2.4, "in_HSE06": {"coupling_eV_per_u½Å": 0.03, "coupling_taken_at": "Mn_Ga–v_Ga(-1)", "Sommerfeld_factor_at_300_K": 23.0, "coefficient_at_300_K_cm³_per_s": 1.8e-12, "cross_section_cm²": {"150 K": 7.3e-20, "450 K": 7.3e-19}, "its_activation_energy_near_300_K_eV": 0.07}}, "agreement_between_methods": {"the_level_lies": {"in the gap's upper half": "HSE06, DD-r²SCAN, HISS and r²SCAN"}, "the_lower_barrier_on_the_curves_is": {"the electron's": "HSE06, DD-r²SCAN and HISS"}, "the_electron's_capture_is": {"inverted": "HSE06, DD-r²SCAN, HISS and r²SCAN"}, "the_hole's_capture_is": {"inverted": "HSE06, DD-r²SCAN, HISS and r²SCAN"}, "range_of_λ_among_the_hybrids_as_percent_of_its_mean": 20}, "atoms_in_HSE06": {"orbital_that_takes_the_carrier": "By Löwdin's projections at x = 0.5 and one k-point, which can make like atoms differ, it has 68% on N7 (mostly p), and 3% on the half of the atoms that is furthest from the defect.", "bonds_and_near_distances_that_change_most_Å_from_-1_to_-2": ["Ga1–N7 1.930 → 1.846", "Ga3–N7 1.923 → 1.844", "Ga2–N7 1.924 → 1.849", "N6–N5 3.402 → 3.468", "N1–N7 3.659 → 3.595", "N5–N1 3.636 → 3.688", "N2–Ga1 1.936 → 1.982", "N9–Ga2 1.960 → 1.996", "Ga3–N8 1.935 → 1.969"], "shortest_distances_between_a_vacancy's_neighbours_Å": ["N–N 3.40 → 3.47 (3.18 in the perfect crystal)", "N–N 3.48 → 3.46 (3.18 in the perfect crystal)", "N–N 3.52 → 3.49 (3.18 in the perfect crystal)", "N–N 3.57 → 3.60 (3.18 in the perfect crystal)", "N–N 3.66 → 3.60 (3.18 in the perfect crystal)", "N–N 3.64 → 3.69 (3.18 in the perfect crystal)"], "columns": "atom | place at x = 0, in Å from the defect's middle | move to x = 1, in Å | moments at x = 0 and 1, in μB | Bader charges likewise", "nearest_atoms": ["Mn1 | 0.79 0.46 -1.28 | -0.01 -0.01 0.00 | 3.04 3.05 | 1.63 1.62", "N1 | 1.06 0.60 0.41 | 0.01 0.01 0.00 | -0.27 -0.27 | -1.28 -1.28", "N2 | -0.77 -0.43 -1.94 | 0.00 -0.01 0.00 | -0.01 -0.01 | -1.61 -1.61", "N3 | 2.40 -0.48 -1.94 | 0.00 0.00 0.00 | 0.05 0.06 | -1.66 -1.66", "N4 | 0.78 2.33 -1.94 | 0.00 0.00 0.00 | 0.06 0.06 | -1.66 -1.66", "N5 | -0.78 -0.47 3.35 | -0.01 0.02 0.06 | -0.03 0.00 | -1.65 -1.67", "N6 | -2.50 0.52 0.59 | -0.03 0.03 -0.01 | -0.03 0.00 | -1.65 -1.66", "N7 | -0.79 -2.55 0.56 | 0.01 0.09 0.03 | -0.75 0.00 | -1.22 -1.66", "Ga1 | -0.79 -2.28 -1.35 | 0.00 -0.02 0.10 | -0.01 0.01 | 1.69 1.68", "Ga2 | -2.43 -3.21 1.31 | 0.09 0.03 -0.04 | -0.02 0.00 | 1.70 1.69", "Ga3 | 0.84 -3.23 1.32 | -0.08 0.02 -0.04 | -0.03 0.00 | 1.70 1.69", "N8 | 2.41 -2.31 0.64 | 0.00 -0.01 0.00 | 0.00 0.00 | -1.69 -1.69", "N9 | -2.39 -5.05 0.64 | -0.02 -0.02 0.00 | -0.03 0.00 | -1.68 -1.69"]}, "curves_in_HSE06": {"columns": "x | Q in u½Å | the cell's energy in eV above its own minimum, of Mn_Ga–v_Ga(-1) | of Mn_Ga–v_Ga(-2). Brackets mark a point that the curve leaves out, as one charge's electrons are changing their state there or before it, and a dash one that wasn't obtained.", "points": ["-2.48 | -4.19 | 2.586 | –", "-1.80 | -3.03 | 1.390 | –", "-1.17 | -1.97 | 0.595 | –", "-0.57 | -0.96 | 0.142 | (0.907)", "0.00 | 0.00 | 0.000 | 0.503", "0.25 | 0.42 | 0.027 | 0.287", "0.50 | 0.84 | 0.108 | 0.129", "0.75 | 1.26 | 0.237 | 0.033", "1.00 | 1.69 | (0.393) | 0.000", "1.52 | 2.56 | (0.577) | 0.146", "2.05 | 3.45 | (1.071) | 0.608", "2.58 | 4.35 | (1.901) | 1.407", "3.13 | 5.27 | (3.130) | 2.606"]}, "host_crystal": {"primitive_cell_Å": ["3.1839 0.0000 0.0000", "-1.5920 2.7574 0.0000", "0.0000 0.0000 5.1846"], "supercell_matrix": [[3, -1, 1], [-2, -3, 2], [1, -2, -2]], "nearest_image_Å": 12.6, "means_over_directions_in_r²SCAN": {"optical_permittivity": 5.43, "static_permittivity": 9.95, "mean_longitudinal_optical_phonon_meV": 91}, "masses_of_one_band_and_valley_in_HSE06": {"electron": {"density_of_states": 0.2, "harmonic_mean": 0.2}, "hole": {"density_of_states": 1.4, "harmonic_mean": 0.51}}}, "notes_on_the_results": {"notes_with_values_in_HSE06_unless_they_name_another_method": ["In the search for starts Mn_Ga–v_Ga(-1) had another spin within 0.1 eV, so its spin is undecided.", "Mn_Ga–v_Ga(-1) has opposed moments, and may be a broken-symmetry stand-in for its true spin state.", "In HSE06 the carrier changes its orbital on the defect between the minima. The curves keep to one orbital, so barriers beyond that change are less sure.", "In r²SCAN the level stops moving along the line before it reaches the valence band. An excited state, which an extended curve may follow, or other motions could still take it there, so this doesn't show that holes are captured slowly.", "In r²SCAN the carrier moves to other atoms on the way to the valence band, and the curves follow it. Its first orbital might still reach the band."]}, "run_times": ["HSE06 relaxation and search for lower electronic states in our DFT code, 3 runs (155 atoms): 29 to 41 s each on one H200.", "HSE06 in our DFT code: both charges' relaxations, the points of both curves, and the searches for lower electronic states (155 atoms): 268 s on one H200.", "HSE06 relaxation of the perfect supercell, and band edges in the primitive cell, in our DFT code (156 atoms): 19 s on one H200.", "HSE06 electron–phonon couplings with the band edges in our DFT code (155 atoms): 161 s on one H200.", "DD-r²SCAN in our DFT code: both charges' relaxations, the points of both curves, and the searches for lower electronic states (155 atoms): 267 s on one H200.", "DD-r²SCAN relaxation of the perfect supercell, and band edges in the primitive cell, in our DFT code (156 atoms): 17 s on one H200.", "HISS in our DFT code: both charges' relaxations, the points of both curves, and the searches for lower electronic states (155 atoms): 277 s on one H200.", "HISS relaxation of the perfect supercell, and band edges in the primitive cell, in our DFT code (156 atoms): 28 s on one H200.", "r²SCAN in our DFT code: both charges' relaxations, the points of both curves, and the searches for lower electronic states (155 atoms): 1,917 s on 32 vCPUs (Intel Xeon).", "r²SCAN relaxation of the perfect supercell, and band edges in the primitive cell, in our DFT code (156 atoms): 12 s on one H200."]}